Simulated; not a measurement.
{"formula": "Ba6H8S", "space_group": "R-3", "property": "orbital make-up of the electronic states", "method": {"name": "r²SCAN, with Löwdin's projections of the states", "program": "our DFT code", "known_error": "In our tests on 61 crystals, our DFT code and VASP agreed within 0.05 eV on a centre and 1 point on a share nine times in ten, but another choice of orbitals often changes a share by 10 to 60% of itself, and typically moves a centre by 0.1 eV, or by 0.3 for an early metal's d and 0.7 for a metal's p."}, "notes": ["Our DFT code projects the states on free atoms' orbitals, made orthogonal by Löwdin's method, and our own script averages over energy, so counts and shares are approximate.", "A shell's centre is the mean energy of the middle 80% of its filled states, over all its element's atoms, and its marks are the means around their 10% and 90% points. Its count includes its share of the bonds, so a formally empty shell has one too.", "Energies are from the Fermi level, and states are counted down to −12 eV, or −17 for Ba 5p and S 3p. A shell may have gaps between its marks, so its centre is a mean and needn't be a level. Weight in a distant band can pull a mark far out, and the centre too.", "Densities of states are of both spins, and are converged to about 5%, except beside narrow peaks and in dips. Those at the Fermi level are averaged over about 0.1 eV, so beside a steep edge they take in its tail.", "The rest of the states lies in shells that aren't named, such as most elements' outer s, or in no orbital, as between the atoms. Most metals' empty p shells aren't projected on, so their neighbours' counts and shares take in part of that weight.", "The empty d shell of Ba is projected on for the shares, and not for the counts.", "The d shell of Ba is wide enough to take in part of the neighbours' states, so its weight at the Fermi level can be too high.", "These states are calculated without spin–orbit coupling, which would split Ba 5p.", "The remaining notes are on the crystal's structure and ground state.", "r²SCAN can give a metal moments that are too large, or that the real one lacks, and can choose the wrong order."], "caution": "The crystal's structure or ground state is in some doubt; see the notes after the results.", "structure": {"cell": {"a": 7.659, "c": 21.264}, "sites": [["Ba", "18f", 0.0018, 0.3385, 0.2458], ["H", "6c", 0, 0, 0.3341], ["H", "18f", 0.0029, 0.3404, 0.4538], ["S", "3a", 0, 0, 0]], "relaxed_in": "r²SCAN", "starting_structure": "a calculated one from the Alexandria database"}, "values": {"filled_shells": {"Ba 5p": {"electrons_per_atom": 6.0, "centre_eV": -14.21, "lower_mark_eV": -14.6, "upper_mark_eV": -13.9}, "H 1s": {"electrons_per_atom": 1.6, "centre_eV": -3.6, "lower_mark_eV": -4.2, "upper_mark_eV": -3.1}, "S 3p": {"electrons_per_atom": 5.5, "centre_eV": -3.36, "lower_mark_eV": -4.1, "upper_mark_eV": -3.0}}, "states_at_the_fermi_level_per_eV_per_atom": 0.11, "mean_states_per_eV_per_atom_in_ranges_from_the_fermi_level": {"−1.5 to 0 eV": 0.089, "−0.3 to 0 eV": 0.26, "0 to 0.3 eV": 0.15, "0 to 1.5 eV": 0.36}, "shares_at_the_fermi_level_percent": {"Ba 5d": 87, "H 1s": 2, "S 3p": 1, "the rest": 11}, "states_at_the_fermi_level_per_eV_per_atom_of_its_element": {"Ba 5d": 0.24, "H 1s": 0.003, "S 3p": 0.013}}, "ground_state": {"method": "r²SCAN", "program": "our DFT code", "energy_above_hull_meV_per_atom": 38, "magnetic_order": "ferromagnetic", "kind_of_order_is_decided_in_this_method": false}, "notes_on_the_results": {"notes": ["Within 1.5 eV of the Fermi level the density of states, per eV and atom and averaged over about 0.1 eV, is highest (0.72) at the upper end of that range. Unaveraged, it is under 0.002, as in a gap or a very light band, from about −2.87 to −0.52 eV.", "The remaining notes are on the crystal's structure and ground state.", "The magnetic order is undecided, since a rougher run with opposed spins, which are slight within the atomic spheres, ended near or below parallel spins and wasn't followed up."]}, "run_times": {"this_property": ["Our DFT code, r²SCAN single point with density of states, 2 runs (15 atoms, 6×6×6 k-mesh, 11×11×11 k-mesh for the density of states, spin-polarised): 2.0 to 2.1 min each on 16 vCPUs (Intel Xeon).", "Of these, the runs added for the analysis of the shells (methods run: r²SCAN) used 33 vCPU-minutes.", "Of these, the runs added for the analysis of the Fermi level (methods run: r²SCAN) used 34 vCPU-minutes.", "A calculation may also rest on runs that weren't added for it."]}}